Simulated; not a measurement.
{"formula": "Ni3CuN", "space_group": "Pm-3m", "property": "Bader charges", "method": {"name": "r²SCAN, with Bader's analysis of the density", "program": "our DFT code", "known_error": "In our tests on over 100 crystals, our DFT code's and VASP's mean charges of an element differed by 0.01 e in the median, and by about 0.3 e at most, in perchlorates, where our DFT code's match a calculation with all the electrons."}, "notes": ["A Bader charge is not an oxidation state: in a salt it's usually smaller, and in an alloy it also counts how the atoms share the space.", "Our own script averages the atoms' charges, and gives any maximum of the density on a bond between two like atoms of a non-metal or metalloid to those atoms.", "Electrons between the atoms, as in an electride, count as an atom's unless the density has a maximum there."], "caution": "The crystal's structure or ground state is in some doubt; see the notes after the results.", "values": {"mean_charges_e": {"Ni": 0.4, "Cu": 0.02, "N": -1.24}, "mean_basin_volumes_Å3": {"Ni": 10.3, "Cu": 12.3, "N": 7.5}}, "structure": {"cell": {"a": 3.702}, "sites": [["Ni", "3c", 0, 0.5, 0.5], ["Cu", "1a", 0, 0, 0], ["N", "1b", 0.5, 0.5, 0.5]], "relaxed_in": "r²SCAN", "starting_structure": "a calculated one from the Materials Project"}, "ground_state": {"method": "r²SCAN", "program": "our DFT code", "energy_above_hull_meV_per_atom": 0, "magnetic_order": "ferromagnetic"}, "notes_on_the_results": {"notes": ["The remaining notes are on the crystal's structure and ground state.", "DFT often gives a metal weak moments that the real one lacks, so this one's may not be real."]}, "run_times": {"this_property": ["Our DFT code, r²SCAN single point with Bader charges (5 atoms, 13×13×13 k-mesh, spin-polarised): 31 s on 4 vCPUs (AMD EPYC)."]}}